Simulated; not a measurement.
{"formula": "GeSeBr", "space_group": "C2/m", "property": "relaxed structure and formation energy", "method": {"name": "r²SCAN+rVV10", "program": "dft", "known_error": "On crystals of molecules or chains in our tests, it missed measured formation enthalpies by 0.07 eV per atom and volumes by 3% on average. Its competing phases and elements may have used any of our builds. Put on one zero, their energies agreed within 0.13 meV per atom in nine of ten, but about one magnetic run in fifty ended in another state."}, "notes": ["The hull is built from a list of measured and predicted phases of these elements, in the same method. Most of those were relaxed by a learned potential and then loosely by DFT, which in a few left the potential's cell as it was.", "Our list of phases has no other structure of this formula, so none was compared.", "The gap in r²SCAN+rVV10 is typically 20 to 30% too narrow, by our tests."], "values": {"formation_energy_eV_per_atom": -0.414, "energy_above_hull_meV_per_atom": 22, "cohesive_energy_eV_per_atom": 3.16, "band_gap_eV": 1.64, "gap_is_direct": false, "least_direct_gap_eV": 1.69, "density_g_per_cm3": 4.09, "volume_Å3_per_atom": 31.3, "magnetic_order": "none", "dimensions_of_bonding": 1, "is_polar": false, "nearest_neighbours_Å": {"Ge–Br": 2.31, "Ge–Se": 2.37}, "neighbours": {"Ge": "1 Br at 2.31 Å, 2 Se at 2.37 Å and 1 Ge at 2.44 Å [GeBrSe₂, with angles of 101 and 113°]", "Se": "2 Ge at 2.37 Å (101° apart)", "Br": "1 Ge at 2.31 Å"}, "lowest_mixture_of_other_formulas": [{"formula": "GeBr4", "space_group": "Pa-3", "share_of_atoms": 0.417, "formation_energy_eV_per_atom": -0.67, "structure_is_from": "the Materials Project"}, {"formula": "GeSe", "space_group": "R-3m", "share_of_atoms": 0.333, "formation_energy_eV_per_atom": -0.242, "structure_is_from": "Alexandria"}, {"formula": "GeSe2", "space_group": "I-42d", "share_of_atoms": 0.25, "formation_energy_eV_per_atom": -0.301, "structure_is_from": "the Materials Project"}], "energy_above_that_mixture_meV_per_atom": 22}, "structure": {"cell": {"a": 13.82, "b": 3.645, "c": 9.972, "beta": 131.61}, "sites": [["Ge", "4i", 0.0908, 0, 0.1619], ["Se", "4i", 0.4173, 0, 0.6938], ["Br", "4i", 0.2755, 0, 0.2021]], "relaxed_in": "r²SCAN+rVV10", "before_relaxation": {"source": "a calculated one from the Alexandria database", "space_group": "C2/m", "cell": {"a": 14.599, "b": 3.71, "c": 10.778, "beta": 131.78}, "sites": [["Ge", "4i", 0.0864, 0, 0.154], ["Se", "4i", 0.424, 0, 0.7136], ["Br", "4i", 0.2671, 0, 0.2011]]}}, "notes_on_the_results": {"notes": ["DFT reaches this structure both by itself and after a learned potential has taken the relaxation's first steps. No distortion of lower symmetry was looked for, except any that an order of spins or orbitals brings, so the crystal may be unstable against one.", "Through its 2 Se and 1 Br, Ge shares corners with 2 Ge (Ge–Se–Ge 101°).", "The strongest bonds, judged by their lengths, form chains, and the shortest contact between those is Se–Br at 3.64 Å.", "The formation energy is relative to diamond Ge, trigonal Se and solid Br₂.", "The GeSe in the mixture lies 29 meV per atom below a measured form, which is in space group Pnma (COD 1528768).", "No moments survive from a start with parallel spins.", "The band gap is indirect, from the zone-boundary point k = (0, 0, 0.5) to a point near k = (0.1, 0, 0.2). At their nearest, the two edges' k-points lie 0.22 Å⁻¹ apart. The least direct gap lies at the zone-boundary point k = (0, 0, 0.5). Here k is in the reciprocal axes of the conventional cell."]}, "run_times": {"relaxation_and_ground_state": ["The learned potential PET-MAD, first guess at the structure, which DFT may not use (6 atoms): 12 s on 4 vCPUs (AMD EPYC).", "r²SCAN+rVV10 single point, 2 runs (6 atoms, 48 k-points, spin-polarised): 15 s each on 4 vCPUs (Intel Xeon).", "r²SCAN+rVV10 relaxation, 5 runs (6 atoms): from 11 s (40 k-points, 2 steps) to 30 s (48 k-points, 10 steps) on 4 vCPUs (Intel Xeon), summing to 90 s.", "r²SCAN+rVV10 relaxation (6 atoms, 240 k-points, 2 steps): 11 s on 16 vCPUs (Intel Xeon).", "r²SCAN+rVV10 single point with band energies, 2 runs (6 atoms, 60 k-points): 14 s (bands at 35 k-points) and 20 s (bands at 107 k-points) on 4 vCPUs (Intel Xeon).", "Together these used 14 vCPU-minutes."]}}